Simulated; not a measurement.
{"formula": "BaAg2CrS4", "space_group": "I222", "property": "band gap and magnetic moments under pressure", "method": {"name": "r²SCAN, from cells of slightly less and more volume with the shape and atoms relaxed, at 0 K", "program": "dft", "known_error": "In our tests of r²SCAN on nine mostly stiff crystals without moments, the gap's dE/d ln V was on average 1.0 eV from the measured one and its dE/dP 7 meV per GPa, though a soft crystal's error per GPa can be many times that, and those tests say nothing of a magnet's slopes."}, "notes": ["The remaining notes are on the crystal's structure and ground state.", "r²SCAN can choose the wrong magnetic order, or give one to a crystal that really has none."], "caution": "The crystal's structure or ground state is in some doubt; see the notes after the results.", "values": {"gap_slope_with_pressure_meV_per_GPa": -81.5, "gap_slope_with_log_volume_eV": 3.33, "least_direct_gap_slope_with_log_volume_eV": 3.27, "log_moment_slope_with_log_volume": 0.12, "hydrostatic_bulk_modulus_GPa": 40.9}, "structure": {"cell": {"a": 6.543, "b": 7.079, "c": 8.098}, "sites": [["Ag", "4i", 0, 0, 0.3138], ["Ba", "2b", 0.5, 0, 0], ["Cr", "2d", 0, 0.5, 0], ["S", "8k", 0.1844, 0.3134, 0.1577]], "relaxed_in": "r²SCAN", "starting_structure": "a calculated one from the Open Quantum Materials Database"}, "ground_state": {"method": "r²SCAN", "program": "dft", "energy_above_hull_meV_per_atom": 73, "band_gap_eV": 0.24, "magnetic_order": "ferromagnetic", "kind_of_order_is_decided_in_this_method": false}, "notes_on_the_results": {"notes": ["With 1% less and more volume (steps of 0.01 in ln V), and the shape and atoms relaxed, in the same magnetic order, the pressure changes by +0.42 and −0.40 GPa, which is a bulk modulus of 40.9 GPa. Each 1% of volume changes a by 0.06%, b by 0.52% and c by 0.42%.", "The r²SCAN gap changes by −33 meV when squeezed and by +34 meV when stretched, so dE/d ln V is 3.33 eV and dE/dP is −81.5 meV per GPa.", "The least direct gap changes by −33 meV when squeezed and by +33 meV when stretched, so its dE/d ln V is 3.27 eV and its dE/dP is −80.0 meV per GPa.", "The integral of the spin density's size, which is 0.34 μB per atom, changes by −0.12% when squeezed and by +0.12% when stretched, so d ln m/d ln V is 0.12. The net moment doesn't change.", "The remaining notes are on the crystal's structure and ground state.", "The magnetic order is undecided, since the lowest states are too close to rank with confidence.", "Calculated moments can open a gap as narrow as this crystal's in one that is really a metal, as r²SCAN's do in TaSe₂, though a real gap may also be wider."]}, "run_times": {"this_property": ["r²SCAN relaxation in a fixed cell, 6 runs (8 atoms, 6×6×6 k-mesh, spin-polarised): from 15 s (1 step) to 38 s (4 steps) on 16 vCPUs (Intel Xeon), summing to 2.5 min.", "r²SCAN single point with band energies, 3 runs (8 atoms, 6×6×6 k-mesh, bands at 156 k-points, spin-polarised): 20 to 37 s each on 16 vCPUs, summing to 91 s.", "Together these used 65 vCPU-minutes."]}}